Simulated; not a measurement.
{"formula": "MgTiRhIn", "space_group": "F-43m", "property": "band gap", "method": {"name": "HSE06, without phonons or spin–orbit coupling, but for the values that name the coupling", "program": "dft", "known_error": "In our tests on 13 compounds of Ru, Rh or Os without moments, to which it gave under 2.3 eV, HSE06's gap was always wider than the measured one, by 0.35 eV on average."}, "structure": {"cell": {"a": 6.428}, "sites": [["Mg", "4a", 0, 0, 0], ["Ti", "4c", 0.25, 0.25, 0.25], ["Rh", "4b", 0.5, 0.5, 0.5], ["In", "4d", 0.75, 0.75, 0.75]], "relaxed_in": "r²SCAN", "starting_structure": "a calculated one from the Open Quantum Materials Database"}, "values": {"band_gap_eV": 0.81, "gap_type": "indirect", "valence_top_at": "L", "conduction_bottom_at": "X", "least_direct_gap_eV": 1.62, "least_direct_gap_at": "L", "band_gap_with_spin_orbit_eV": 0.79}, "ground_state": {"method": "r²SCAN", "program": "dft", "energy_above_hull_meV_per_atom": 74, "band_gap_eV": 0.63, "magnetic_order": "none"}, "notes_on_the_results": {"notes": ["The gap with spin–orbit coupling is HSE06's, less the 0.02 eV that the coupling takes from the gap in r²SCAN on this structure."]}, "run_times": {"this_property": ["HSE06 single point (4 atoms, 6×6×6 k-mesh): 8 s on 16 vCPUs (Intel Xeon).", "r²SCAN+SOC single point with band energies (4 atoms, 6×6×6 k-mesh, with a search for the band edges over many further k-points): 10 s on 4 vCPUs (Intel Xeon).", "Together these used 2.8 vCPU-minutes.", "Of these, the runs added for a study of the band edges with spin–orbit coupling (methods run: r²SCAN+SOC) used 40 vCPU-seconds.", "A calculation may also rest on runs that weren't added for it."]}}